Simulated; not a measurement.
{"material": "amorphous Ge₃₁As₂₈Se₄₁", "family": "infrared chalcogenide glasses", "design": {"base": "Se", "second": "As", "second_percent": 28, "third": "Ge", "third_percent": 31, "fourth": null, "fourth_percent": 0}, "nominal_atomic_percent": {"As": 28.0, "Ge": 31.0, "Se": 41.0}, "method": "One cell of this glass, which learned potentials quenched from the melt and DFT then relaxed. One cell's values scatter about the glass's. The melts were cooled under a load, which was chosen to bring six trial glasses near their measured densities. So fast a quench leaves more disorder than a real glass has, and the composition may really crystallise or unmix. VASP then calculated the cells in r²SCAN+rVV10 at one k-point, without spin. A cell counts as relaxed if no force is over 0.15 eV/Å. A learned potential proposes how the ions follow a strain or a field, and directions in which it slides are pinned. That can leave one cell's modulus a fifth too high. The moduli are Voigt's averages, an upper bound. Neighbours are counted within 0.4 Å of the sum of their covalent radii but not across four-membered rings, and their means are over the atoms. The mean bond length averages each kind of bond's median. The formation energy is from the elements' crystals and molecules, whose runs had their own cutoff and k-meshes, with no correction. The electrons' responses are plain r²SCAN's. The spectrum is of independent electrons on a finer mesh, with the empty bands raised by HSE06's shift. Tauc's line is fitted where α is 100,000 to 400,000 per cm. The index is at 1550 nm, from that spectrum alone. The index leaves out the defects' absorption, below the Tauc gap or under 0.25 eV in r²SCAN. A nearly gapless cell's index can be a fifth from the others'.", "check_against_measurements": {"summary": "Against measurements on chalcogenide films and glasses, this method's mean error, and its root-mean-square error in a change, were: density 3% low and 4% (32 cases, and 1 with no value); Young's modulus 14% low and 20% (32 cases); index 7% high and 11% (18 cases); dielectric constant κ 4% high and 24% (8 cases, and 2 with no value); Tauc gap 22% low and 29% (27 cases). Over amorphous materials of all sorts, they were 1% high and 2% for 50 bond lengths, and 1% high and 13% for 53 coordination numbers. Between like materials the Tauc gap did no better than predicting no change. There were too few cases to judge dielectric constant κ. No formation energy or thermal conductivity was compared.", "properties": {"density": {"bar": "met", "least_change_taken_as_resolved": "10%"}, "Young's modulus": {"bar": "missed, with an error in a change of 20%, against a bar of 13% and 44% for predicting no change", "least_change_taken_as_resolved": "22%"}, "refractive index": {"bar": "missed, with an error in a change of 11%, against a bar of 3.5% and 22% for predicting no change", "least_change_taken_as_resolved": "13%"}, "mean bond length": {"bar": "missed, with an error in a change of 2.7% among films, against a bar of 2% and 22% for predicting no change", "least_change_taken_as_resolved": "4%"}, "mean coordination number": {"bar": "missed, with an error in a change of 13% (15% among films), against a bar of 10% and 69% for predicting no change", "least_change_taken_as_resolved": "17%"}}, "failed": {"Tauc gap, between like materials": "an error in a change of 29%, against a bar of 9% and 24% for predicting no change"}}, "atoms_in_the_cell": {"As": 28, "Ge": 31, "Se": 41}, "density_g_per_cm3": 4.605, "youngs_modulus_gpa": 26.605, "mean_coordination": 2.9, "mean_bond_length_angstrom": 2.447, "formation_energy_ev_per_atom": -0.079, "bulk_modulus_gpa": 20.867, "shear_modulus_gpa": 10.332, "failures": [], "structure_from_the_learned_potential": {"cubic_cell_side_angstrom": 13.922, "positions_angstrom": {"As": [[4.719, 12.477, 4.509], [13.264, 12.082, 11.894], [4.811, 5.801, 13.361], [11.598, 13.864, 12.279], [11.203, 2.775, 8.219], [1.323, 7.253, 5.564], [13.429, 8.769, 6.536], [4.366, 1.052, 4.642], [1.344, 1.013, 7.447], [10.502, 8.328, 11.228], [13.367, 10.677, 4.981], [8.613, 9.876, 1.526], [0.626, 9.526, 8.612], [12.997, 0.486, 0.36], [12.558, 11.059, 1.112], [6.488, 10.841, 4.58], [11.165, 7.635, 8.889], [10.291, 1.521, 6.187], [2.835, 12.056, 5.953], [6.485, 7.478, 0.149], [2.014, 0.3, 5.134], [2.42, 8.543, 11.401], [9.898, 12.838, 13.84], [3.783, 10.293, 12.506], [10.627, 9.954, 9.408], [11.438, 13.155, 1.864], [10.45, 10.44, 13.867], [13.616, 7.355, 9.321]], "Ge": [[2.667, 7.063, 13.343], [1.115, 13.717, 11.335], [6.444, 6.913, 6.98], [2.98, 4.342, 6.4], [7.938, 2.939, 9.124], [5.816, 8.929, 12.188], [5.392, 5.455, 3.666], [13.89, 2.566, 6.101], [12.862, 7.852, 11.561], [12.295, 6.137, 1.371], [7.397, 11.812, 2.495], [4.162, 1.256, 11.586], [2.858, 8.034, 1.856], [8.487, 6.031, 5.766], [13.062, 5.879, 12.969], [6.534, 9.373, 9.295], [4.182, 11.708, 10.494], [4.404, 3.795, 1.003], [7.973, 12.64, 5.47], [10.123, 8.629, 3.058], [12.811, 11.088, 9.575], [2.702, 3.157, 10.447], [1.769, 10.68, 4.276], [10.507, 13.21, 7.326], [6.166, 4.406, 11.9], [4.004, 12.653, 2.173], [9.457, 3.307, 12.4], [11.501, 5.43, 4.657], [6.829, 13.474, 7.648], [11.816, 2.615, 0.57], [12.416, 9.549, 3.02]], "Se": [[1.45, 3.753, 4.667], [3.223, 2.426, 7.932], [1.352, 5.047, 12.979], [12.756, 12.953, 8.082], [12.724, 3.972, 2.328], [5.196, 8.739, 1.699], [5.894, 2.316, 13.053], [0.486, 9.135, 12.829], [10.114, 11.569, 5.66], [2.517, 6.385, 7.504], [5.198, 4.112, 5.633], [5.501, 7.478, 10.295], [5.867, 4.007, 9.577], [12.594, 4.365, 7.051], [8.836, 12.885, 8.996], [2.683, 0.092, 13.126], [3.068, 8.755, 4.869], [7.559, 1.895, 7.076], [6.584, 4.123, 2.181], [8.349, 5.353, 12.154], [2.043, 11.323, 1.95], [0.549, 1.983, 10.597], [8.97, 1.578, 10.807], [3.219, 5.694, 2.76], [9.439, 2.443, 0.695], [3.651, 1.102, 2.327], [9.379, 4.228, 4.537], [10.018, 6.764, 1.547], [6.667, 7.343, 4.389], [13.718, 7.563, 2.633], [12.413, 1.217, 4.875], [4.771, 10.667, 8.442], [7.505, 10.336, 11.249], [10.171, 7.783, 5.369], [9.608, 4.539, 8.599], [5.823, 12.285, 0.718], [7.903, 8.879, 7.493], [5.731, 13.468, 10.93], [8.141, 13.89, 3.361], [2.244, 12.66, 9.517], [11.931, 3.782, 12.264]]}}, "structure_relaxed_by_dft": {"cubic_cell_side_angstrom": 13.987, "positions_angstrom": {"As": [[4.805, 12.427, 4.519], [13.39, 12.126, 11.911], [4.769, 5.906, 13.346], [11.787, 0.013, 12.171], [11.232, 2.666, 8.216], [1.137, 7.199, 5.507], [13.429, 8.785, 6.559], [4.406, 0.962, 4.713], [1.382, 0.932, 7.462], [10.614, 8.638, 11.419], [13.398, 10.695, 5.021], [8.738, 9.98, 1.254], [0.663, 9.594, 8.61], [13.139, 0.577, 0.217], [12.553, 11.299, 1.31], [6.637, 10.815, 4.481], [11.27, 7.658, 9.121], [10.353, 1.492, 6.114], [2.901, 11.973, 5.962], [6.472, 7.531, 0.191], [2.061, 0.172, 5.167], [2.46, 8.733, 11.459], [9.981, 13.02, 13.652], [3.9, 10.418, 12.585], [10.707, 10.016, 9.395], [11.386, 13.493, 1.697], [10.662, 10.651, 13.872], [13.762, 7.474, 9.524]], "Ge": [[2.575, 7.186, 13.386], [1.217, 13.734, 11.35], [6.392, 6.834, 6.958], [2.975, 4.292, 6.378], [7.922, 2.931, 9.157], [5.901, 8.999, 12.257], [5.452, 5.463, 3.714], [13.983, 2.497, 6.163], [12.96, 8.147, 11.698], [12.191, 6.285, 1.419], [7.495, 11.819, 2.361], [4.242, 1.287, 11.581], [2.825, 8.001, 1.911], [8.618, 5.671, 6.372], [12.979, 6.111, 13.054], [6.622, 9.346, 9.294], [4.326, 11.764, 10.525], [4.328, 3.918, 0.952], [8.086, 12.636, 5.427], [9.612, 8.888, 3.391], [12.908, 11.154, 9.577], [2.71, 3.12, 10.446], [1.739, 10.64, 4.277], [10.605, 13.275, 7.314], [6.196, 4.472, 11.976], [4.037, 12.664, 2.211], [9.572, 3.468, 12.372], [11.162, 5.507, 4.394], [6.951, 13.446, 7.661], [12.056, 2.761, 0.371], [12.062, 9.691, 3.155]], "Se": [[1.478, 3.624, 4.671], [3.265, 2.383, 7.95], [1.183, 5.2, 13.043], [12.838, 13.073, 8.129], [12.787, 4.063, 2.21], [5.126, 8.806, 1.7], [5.915, 2.346, 13.081], [0.623, 9.264, 13.058], [10.219, 11.543, 5.699], [2.297, 6.291, 7.461], [5.225, 4.104, 5.699], [5.492, 7.538, 10.379], [5.884, 4.046, 9.633], [12.827, 4.214, 7.312], [8.961, 12.921, 9.006], [2.771, 0.108, 13.125], [2.971, 8.634, 4.794], [7.598, 1.861, 7.117], [6.53, 4.131, 2.126], [8.376, 5.464, 12.203], [2.015, 11.386, 1.997], [0.58, 1.921, 10.602], [8.993, 1.683, 10.887], [3.243, 5.645, 2.813], [9.665, 2.534, 0.561], [3.842, 1.081, 2.387], [9.193, 4.063, 4.712], [9.957, 6.674, 2.177], [6.666, 7.315, 4.501], [13.569, 7.844, 2.58], [12.487, 1.242, 4.848], [4.899, 10.717, 8.456], [7.592, 10.374, 11.225], [10.405, 7.218, 6.02], [9.662, 4.519, 8.607], [5.814, 12.331, 0.696], [7.944, 8.796, 7.47], [5.836, 13.584, 10.92], [8.206, 13.899, 3.334], [2.352, 12.667, 9.55], [12.016, 3.98, 12.134]]}}, "run_times": ["melt and quench on a learned NEP in LAMMPS, and an anneal on PET-MAD-S 1.6, 6 runs (100 atoms): 969 to 1,004 s each on 4 vCPUs (AMD EPYC).", "r²SCAN+rVV10 relaxation in VASP, 6 runs (100 atoms): 350 to 1,222 s each on 16 vCPUs (AMD EPYC, Intel Xeon).", "r²SCAN response to a field in VASP, 4 runs (100 atoms): 1,641 to 2,523 s each on 16 vCPUs (AMD EPYC, Intel Xeon).", "r²SCAN+rVV10 force constants in VASP, 4 runs (100 atoms): 424 to 540 s each on 16 vCPUs (AMD EPYC, Intel Xeon).", "r²SCAN+rVV10 elastic constants in VASP, 6 runs (100 atoms): 616 to 1,105 s each on 16 vCPUs (AMD EPYC, Intel Xeon).", "HSE06 levels in VASP, 4 runs (100 atoms): 119 to 203 s each on 16 vCPUs (AMD EPYC, Intel Xeon).", "r²SCAN optical spectrum in VASP, 4 runs (100 atoms): 379 to 738 s each on 16 vCPUs (AMD EPYC)."]}